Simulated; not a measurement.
{"formula": "FeCO3", "space_group": "R-3c", "property": "the elastic constants, and the bulk, shear and Young's moduli", "method": {"name": "small strains, starting from the crystal as relaxed in PBE+D3", "program": "our DFT code", "run_in": "PBE+D3", "as_run": ["Our DFT code strained the relaxed crystal, in PBE+D3."], "in_general": "The cell is strained slightly along each independent direction, its atoms are relaxed, and the elastic constants are read from the stresses, in the ground state's own method and magnetic order. The moduli are Hill's means for a dense polycrystal at 0 K. They say how a perfect crystal gives at first, and nothing of when it yields or breaks. Our DFT code, VASP or ABINIT gives the forces and stresses, and our own scripts fit the constants to them. Outside our DFT code they also relax the atoms, and they correct VASP's stress for its cutoff."}, "notes": ["Our DFT code strained the relaxed crystal, in PBE+D3."], "caution": "Some of these results are doubtful; see the notes after them.", "structure": {"cell": {"a": 4.694, "c": 15.231}, "sites": [["Fe", "6b", 0, 0, 0], ["C", "6a", 0, 0, 0.25], ["O", "18e", 0.2757, 0, 0.25]], "relaxed_in": "PBE+D3", "starting_structure": "a measured one from the Crystallography Open Database"}, "values": {"bulk_modulus_in_GPa": null, "shear_modulus_in_GPa": null, "Young's_modulus_in_GPa": null}, "notes_on_the_results": {"notes": ["Stiffness: no reliable result. A strained cell lies 0.5 meV per atom lower than it would if its stress were linear in the strain, so the stresses give no reliable elastic constants. That can happen where a strain lets an open shell's orbitals or spins settle into another state, or where the crystal is near an instability.", "A linear fit to the stresses all the same gives, in GPa, C₁₁ = 221, C₁₂ = 110, C₁₃ = 76.7, C₃₃ = 135, C₄₄ = 36.8, C₁₄ = 15.4 (atoms relaxed under strains of about 1%, x along a and y in the plane of a and b, averaged over magnetic domains). Hill's mean of those gives a bulk modulus of 117 GPa and a shear modulus of 43.5 GPa. These numbers may be far off, and don't count as results."], "on_the_method": {"caveats": ["D3's coefficients change steeply with this crystal's size, which may have given it a false cell, energy, modulus or magnetic order."]}}, "run_times": {"this_calculation": ["Our DFT code, PBE+D3 relaxation in a fixed cell for the elastic constants, 9 runs (20 atoms, 960 k-points, spin-polarised): from 3.4 min to 18 min (both of those: 6 steps) on 16 vCPUs, summing to 97 min.", "Our DFT code, PBE+D3 relaxation in a fixed cell for the elastic constants, with its SCF unconverged, 2 runs (20 atoms, 960 k-points, spin-polarised): 5.0 to 10 min each on 16 vCPUs (AMD EPYC).", "Together these used 30 vCPU-hours."]}}